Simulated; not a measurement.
{"formula": "V9Ga2Sn", "space_group": "Pmmm", "property": "electric field gradients and quadrupole couplings", "method": {"name": "r²SCAN", "program": "dft", "known_error": "In our tests on 74 crystals, none a known magnet or with a U, 83 quadrupole couplings lay typically 10% from the measured ones, but small ones can be far off, and in four salts with nearly degenerate d orbitals Fe's Mössbauer splittings were mostly 1.6 to 3 times too large."}, "notes": ["The gradients are for atoms at rest. Vzz is the tensor's principal value of largest size. A coupling is the size of eQVzz/h, for the isotope's tabulated quadrupole moment Q (Stone, IAEA, INDC(NDS)-0833, 2021). A site's number counts its element's sites in the structure's order.", "Spin–orbit coupling is left out, which can move the gradients at and beside Sn. In our tests it moved some heavy elements' by next to nothing, and Bi's in Bi₂Se₃ by over half.", "The gradients are those of the magnetic state, whose order, uneven filling of the orbitals or slight distortion can give a site a gradient or an asymmetry that the structure's symmetry forbids. Where it makes a site's atoms differ, the largest is given. An NQR line leaves out the hyperfine field of that order, which would split it.", "The remaining notes are on the crystal's structure and ground state.", "r²SCAN can give a metal moments that are too large, or that the real one lacks, and can choose the wrong order."], "caution": "The crystal's structure or ground state is in some doubt; see the notes after the results.", "values": {"sites": {"V1": {"Vzz_1e21_V_per_m2": -1.8, "asymmetry": 0.13, "isotope": "51V", "quadrupole_coupling_size_MHz": 2.26, "highest_NQR_line_MHz": 0.484}, "V2": {"Vzz_1e21_V_per_m2": -0.96, "asymmetry": 0.07, "isotope": "51V", "quadrupole_coupling_size_MHz": 1.21, "highest_NQR_line_MHz": 0.259}, "V3": {"Vzz_1e21_V_per_m2": 2.34, "asymmetry": 0.31, "isotope": "51V", "quadrupole_coupling_size_MHz": 2.95, "highest_NQR_line_MHz": 0.626}, "V4": {"Vzz_1e21_V_per_m2": -0.79, "asymmetry": 0.09, "isotope": "51V", "quadrupole_coupling_size_MHz": 0.994, "highest_NQR_line_MHz": 0.213}, "V5": {"Vzz_1e21_V_per_m2": 0.73, "asymmetry": 0.38, "isotope": "51V", "quadrupole_coupling_size_MHz": 0.917, "highest_NQR_line_MHz": 0.194}, "V6": {"Vzz_1e21_V_per_m2": -1.24, "asymmetry": 0.71, "isotope": "51V", "quadrupole_coupling_size_MHz": 1.56, "highest_NQR_line_MHz": 0.317}, "V7": {"Vzz_1e21_V_per_m2": -0.85, "asymmetry": 0.73, "isotope": "51V", "quadrupole_coupling_size_MHz": 1.07, "highest_NQR_line_MHz": 0.217}, "Ga1": {"Vzz_1e21_V_per_m2": -0.24, "asymmetry": 0.48, "Vzz_axis": "along c", "isotope": "69Ga", "quadrupole_coupling_size_MHz": 0.993, "highest_NQR_line_MHz": 0.515}, "Ga2": {"Vzz_1e21_V_per_m2": -1.76, "asymmetry": 0.34, "Vzz_axis": "along c", "isotope": "69Ga", "quadrupole_coupling_size_MHz": 7.28, "highest_NQR_line_MHz": 3.71}, "Ga3": {"Vzz_1e21_V_per_m2": 1.07, "asymmetry": 0.24, "Vzz_axis": "at 73° to its shortest bond (to V)", "isotope": "69Ga", "quadrupole_coupling_size_MHz": 4.42, "highest_NQR_line_MHz": 2.23}, "Sn": {"Vzz_1e21_V_per_m2": 1.2, "asymmetry": 0.68}}}, "structure": {"cell": {"a": 4.877, "b": 4.889, "c": 14.443}, "sites": [["V", "2i", 0.2408, 0, 0], ["V", "2n", 0, 0.2424, 0.5], ["V", "2t", 0.5, 0.5, 0.0808], ["V", "2t", 0.5, 0.5, 0.2432], ["V", "2t", 0.5, 0.5, 0.4177], ["V", "4u", 0, 0.2416, 0.1596], ["V", "4w", 0.2555, 0, 0.3322], ["Ga", "1d", 0.5, 0, 0.5], ["Ga", "1e", 0, 0.5, 0], ["Ga", "2s", 0.5, 0, 0.1654], ["Sn", "2r", 0, 0.5, 0.3301]], "relaxed_in": "r²SCAN", "starting_structure": "a calculated one from the Materials Project"}, "ground_state": {"method": "r²SCAN", "program": "dft", "energy_above_hull_meV_per_atom": 46, "magnetic_order": "antiferromagnetic"}, "notes_on_the_results": {"notes": ["By Löwdin's projections, Ga1's p orbital along the axis of Vzz holds 0.99 electrons, and the two across it 0.99 each on average; Ga2's p orbital along the axis of Vzz holds 1.00 electrons, and the two across it 0.98 each on average; Ga3's p orbital along the axis of Vzz holds 0.98 electrons, and the two across it 0.99 each on average. These counts move charge from anions to cations, so they compare only between sites with like neighbours, and to about 0.03 electron. In our tests an imbalance of under 0.2 electron followed the gradient poorly.", "At V1, V2, V3, V4, V5, V6, V7 and Sn, a coarser mesh of k-points may change the gradient by up to a quarter, or by 0.04 × 10²¹ V/m² where it is small.", "The remaining notes are on the crystal's structure and ground state.", "In its magnetic order, a distortion shifts atoms by up to 0.04 Å, which is averaged out in the structure that is given."]}, "run_times": {"this_property": ["r²SCAN single point with electric field gradients, 2 runs (48 atoms, spin-polarised): 6.3 min (72 k-points) and 7.0 min (144 k-points) on 16 vCPUs.", "r²SCAN single point (48 atoms, 128 k-points, spin-polarised): 11 min on 16 vCPUs (Intel Xeon).", "Together these used 6.5 vCPU-hours."]}}